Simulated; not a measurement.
{"title": "Diffusion of Ru through Ta₂AlC, by Al vacancies", "series": ["Guests in Ta₂AlC, on the Al site", "Ru in conducting carbides, on a metal's site"], "method": "Plane-wave PAW DFT in our DFT code, in a neutral periodic cell of the ideal crystal, of fixed size, at 0 K, with no zero-point energy or spin–orbit coupling. The learned potential PET-OMat-S 1.0 proposed starting structures, and gives none of the values. r²SCAN relaxed them with quicker settings: a 2×2×2 k-mesh, a smearing of 0.2 eV, coarser grids, larger cores for a host's late metals, and plane waves that fade out around 390 eV. r²SCAN's energies are single points at those structures, on a 6×6×5 mesh (interpolated from a coarser one) with that cutoff at 450 eV and a search for lower electronic and magnetic states, and are extrapolated from a smearing of 0.1 eV to none. PBEsol, RPBE and optB86b-vdW gave single points on the coarse mesh, with spin only where r²SCAN has moments and with those structures stretched to each one's own lattice, and take r²SCAN's correction for the mesh. HSE06 did likewise at r²SCAN's lattice, for r²SCAN's lowest form and highest saddle alone, though a hybrid on so coarse a mesh is unreliable in a conductor. Tantalum has 13 valence electrons.", "search": "The potential found 11 forms and tried 35 paths between them. r²SCAN then made 22 relaxations, screened the saddles that could matter by single points, and made 20 climbing-image elastic bands, from bent starts. No saddle's vibrations were calculated. The search allows one vacancy, within 6.1 Å of the guest, and at most one host atom on a wrong site, so it leaves out clusters of vacancies. This is diffusion through the perfect lattice, while in a real film grain boundaries are often much faster.", "definitions": "The migration barrier is the highest saddle of the lowest path found on which the guest can travel without end, over the defect's lowest form. The pair has to travel as a whole, so the vacancy must also get round the guest, or leave it and come back. A binding energy is positive where the two attract. The activation energies are the highest saddle over the lone guest on its site, with and without the cost of making the vacancy, and hold at low temperature while few guests are paired. But where a vacancy costs less than the binding energy, most guests on these sites are paired in equilibrium, so the one with equilibrium vacancies counts from the pair, and equals the migration barrier. Clusters aren't allowed for. A guest that prefers another sort of site has to pay that difference too. A removed host atom joins its own pure element (body-centred cubic Ta; face-centred cubic Al; diamond), so energies for different sites aren't for one equilibrium. A relaxation volume is by how much the defect would swell the crystal at a fixed shape (which the bulk modulus also assumes), and directions are on the conventional cell's three axes.", "known_errors": "Against measurements, the main method's activation energies with equilibrium vacancies, taken at a pure element's chemical potential or midway between the two and not at these records' narrower limits, were 51% off on average (2.25 eV, and at worst 101% too high, for Mo in MoSi₂) for 10 cases in TiC, ZrC, NbC, NiAl, MoSi₂, TiSi₂, CoSi₂ and TiN, and 9 were too high. That misses our mark for the values. The other functionals erred alike. The cell's size and the search's limits explain a part. The rest, which wasn't tested, is probably that real samples are off stoichiometry, and diffuse by clusters of defects or along boundaries. So diffusion in a real film may be many decades faster. The barrier wasn't checked apart from the other terms. In tests, a final mesh 1.6 times as dense moved 9 barriers by 0.01 eV on average (0.4% of their size, and 0.03 eV at most), and 21 vacancies' formation energies by 0.03 eV on average (1.4% of their size, and 0.13 eV at most). Cells of twice the size moved 14 barriers by 0.09 eV on average (3.0% of their size, and 0.39 eV at most), and 12 vacancies' formation energies by 0.07 eV on average (2.3% of their size, and 0.29 eV at most). VASP in our DFT code's place moved 7 barriers by 0.01 eV on average (0.3% of their size, and 0.02 eV at most), and 4 vacancies' formation energies by 0.01 eV on average (0.3% of their size, and 0.02 eV at most). The search can miss a lower path or form. Of 53 routes that a test searched again, twice as hard and with other potentials, 4 ended with a saddle or a resting form over 0.1 eV lower, and 2 with one that much higher, by up to 23% of the barrier. Binding energies are less sure in proportion. The denser mesh moved 7 of them by 0.03 eV on average (9% of their size, and 0.06 eV at most), and the larger cells moved 10 by 0.04 eV (10%, and 0.14 eV at most).", "doubts": ["Some of these results are doubtful; see the notes after them."], "host": {"name": "Ta₂AlC", "structure": "layered MAX phase", "space_group": "P6_3/mmc (194)", "r²SCAN lattice constants, Å": [3.076, 3.076, 13.93], "r²SCAN bulk modulus, GPa": 205, "supercell": "128 sites, at least 12.3 Å from their images", "formation energy, eV per atom": {"r²SCAN": -0.62, "PBEsol": -0.58, "RPBE": -0.56, "optB86b-vdW": -0.57}}, "values": {"migration barrier, eV": {"r²SCAN": 1.06, "PBEsol": 0.95, "RPBE": 0.9, "optB86b-vdW": 0.93, "HSE06": 1.32}, "vacancy's formation energy, eV": {"against pure Al": {"r²SCAN": 2.94, "PBEsol": 3.01, "RPBE": 2.71, "optB86b-vdW": 2.92}}, "activation energy with equilibrium vacancies, eV": {"against pure Al": {"r²SCAN": 3.97, "PBEsol": 3.99, "RPBE": 3.67, "optB86b-vdW": 3.86}}, "binding energy of the lowest pair, eV": {"r²SCAN": 0.02, "PBEsol": -0.03, "RPBE": -0.06, "optB86b-vdW": -0.01}, "activation energy at a fixed concentration of vacancies, eV": {"r²SCAN": 1.03, "PBEsol": 0.98, "RPBE": 0.96, "optB86b-vdW": 0.95}, "r²SCAN binding energy of a pair 5.33 Å apart, partly with the quicker settings, eV": -0.11, "the path's highest hop that moves the guest": {"in which": "the guest moves 1.89 Å", "its top over the lowest pair, eV": {"r²SCAN": 1.06, "PBEsol": 0.95, "RPBE": 0.9, "optB86b-vdW": 0.93, "HSE06": 1.32}}, "directions": "That barrier is for travel within the (0 0 1) plane or any equivalent. No way in all three dimensions was established. A vacancy that goes further than 6.1 Å from the guest wasn't tried, and might open more directions at that barrier.", "agreement": "r²SCAN, PBEsol, RPBE and optB86b-vdW put the migration barrier from 0.90 to 1.06 eV, a spread of 15% of r²SCAN's value."}, "rates": {"about": "Each is log₁₀ of a rate in s⁻¹, as ν exp(−E/kT) with that functional's energy. ν is 3.2 THz, the frequency in a sine-shaped well of the limiting hop's r²SCAN height, length and mass. That leaves out the entropy and the number of equivalent hops, which can add two or more decades, and an error of 0.1 eV is 0.75 decades at 400 °C.", "one pair's passages over the highest saddle": {"100 °C": {"r²SCAN": -1.8, "PBEsol": -0.3, "RPBE": 0.3, "optB86b-vdW": -0.1}, "400 °C": {"r²SCAN": 4.6, "PBEsol": 5.4, "RPBE": 5.7, "optB86b-vdW": 5.5}, "800 °C": {"r²SCAN": 7.5, "PBEsol": 8.0, "RPBE": 8.3, "optB86b-vdW": 8.1}}}, "the lowest form, in r²SCAN": {"form": "The guest lies off the sites, 0.71 Å from the nearest. Empty or shared sites: Al (0.7 Å from the guest), Al (3.2 Å from the guest), Al (3.7 Å from the guest). An atom of Al lies off the sites, 2.59 Å from the guest.", "guest's nearest atoms' distances, Å": {"Al": [2.55, 2.57, 2.59, 2.97], "Ta": [2.7, 2.7, 2.75, 2.75, 3.3, 3.3]}, "guest's moment, μB": 0.0, "relaxation volume, Å³": 1.9, "atoms around the guest (x y z from it, Å)": "Al -0.95 -2.36 0.00; Al -2.52 0.50 0.00; Al 0.73 2.49 0.00; Ta 0.58 -1.38 2.25; Ta 0.58 -1.38 -2.25; Ta -0.94 1.31 2.22; Ta -0.94 1.31 -2.22; Al 2.08 -2.12 0.00; Ta 2.08 1.29 2.20; Ta 2.08 1.29 -2.21"}, "the highest saddle, in r²SCAN": {"on a hop in which": "the guest moves 1.89 Å", "guest's nearest atoms' distances, Å": {"Al": [2.52, 2.79], "Ta": [2.53, 2.54, 3.07, 3.08, 3.08, 3.08]}, "guest's moment, μB": 0.0, "relaxation volume, Å³": 0.1, "atoms around the guest (x y z from it, Å)": "Al -2.18 1.27 0.00; Ta 1.00 -0.58 2.26; Ta 1.00 -0.58 -2.26; Al 2.42 -1.38 0.00; Ta -2.06 -0.56 2.21; Ta -0.54 2.07 2.21; Ta -2.06 -0.56 -2.22; Ta -0.54 2.07 -2.22"}, "path": {"about": "Energies here are r²SCAN's with the quicker settings, over form A, which is the lowest with the final ones. These hops can be repeated without end, and each round advances the guest by 3.08 Å along [1 0 0] on average.", "forms": {"A": {"energy, eV": 0.0, "form": "The guest lies off the sites, 0.71 Å from the nearest. Empty or shared sites: Al (0.7 Å from the guest), Al (3.2 Å from the guest), Al (3.7 Å from the guest). An atom of Al lies off the sites, 2.59 Å from the guest."}, "B": {"energy, eV": 0.28, "form": "The guest is on a site of Al, 0.66 Å from its centre. Empty site: Al (2.5 Å from the guest)."}}, "hops": [{"from": "A", "to": "A", "in which": "the guest moves 1.14 Å", "top, eV": 0.25}, {"from": "A", "to": "B", "in which": "an atom of Al moves 2.89 Å and an atom of Al moves 1.46 Å", "top, eV": 0.88}, {"from": "B", "to": "B", "in which": "the guest moves 1.89 Å", "top, eV": 1.03}, {"from": "B", "to": "A", "in which": "an atom of Al moves 2.89 Å and an atom of Al moves 1.46 Å", "top, eV": 0.88}]}, "notes_on_the_results": {"doubts": ["The host's atoms are arranged otherwise in the lowest pair than round the lone vacancy. The other methods take r²SCAN's choice for each, which may itself make their binding energies differ."]}, "run_times": ["r²SCAN relaxation of the perfect supercell, in our DFT code (128 atoms): 80 s on 16 vCPUs (AMD EPYC).", "r²SCAN single points at the full cutoff, on the fine mesh with a search for lower electronic states, and on the coarse mesh, in our DFT code, 8 runs (127 to 128 atoms): 339 to 843 s each on 32 vCPUs (AMD EPYC, Intel Xeon).", "single points in PBEsol, RPBE, optB86b-vdW, in our DFT code, 4 runs (127 to 128 atoms): 121 to 1,055 s each on 8 vCPUs (AMD EPYC).", "relaxations of a reference crystal or molecule in each functional, in our DFT code, 10 runs (1 to 8 atoms): 5 to 43 s each on 8 vCPUs (AMD EPYC).", "a search for forms and paths with the learned potential PET-OMat-S 1.0, which only proposes structures (127 atoms): 438 s on 8 vCPUs (AMD EPYC).", "a stretch of the search for the lowest path, which is many r²SCAN relaxations and elastic bands, in our DFT code, 6 runs (127 atoms): 702 to 3,728 s each on 16 vCPUs (AMD EPYC).", "single points in HSE06, in our DFT code (127 atoms): 47 s on one H200.", "a search for single sites' forms with the learned potential PET-OMat-S 1.0, which only proposes structures, 2 runs (127 to 128 atoms): 85 to 206 s each on 4 vCPUs (AMD EPYC).", "r²SCAN relaxations of one site, in our DFT code, 2 runs (127 to 128 atoms): 257 to 655 s each on 8 vCPUs (AMD EPYC)."]}